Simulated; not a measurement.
{"formula": "PbCrPuO6", "space_group": "P-31c", "property": "effective masses", "method": {"name": "r²SCAN without spin–orbit coupling or phonons, as the bare bands' conductivity masses, averaged over each edge's carriers at 300 K", "program": "The DFT code and BoltzTraP2 26.3.1"}, "notes": ["A carrier's mass is the harmonic mean over directions.", "The distance to the next band is the least at one k-point, among the states within 0.1 eV of the edge.", "A density-of-states mass is that of one band with both spins which would hold as many carriers.", "The moments are held in their order, which a real crystal may have lost at 300 K. Another order, even of nearly the same energy, can halve or double a heavy mass.", "In reality an actinide's 5f bands are much changed by spin–orbit coupling and by correlation, which are left out, so the figures for any edge that is made of them are only a rough guide.", "The remaining notes are on the crystal's structure and ground state.", "A partly filled 5f shell has several states in r²SCAN, and a calculation can end in one that is up to 0.1 eV per atom above the lowest, with another gap and another ranking of the magnetic orders.", "r²SCAN puts the filled 5f levels of plutonium too high and the empty ones too low, so the real gap may be much wider than r²SCAN's, as it was by 1.5 to 2 eV in our tests of three dioxides.", "With spin–orbit coupling a gap in r²SCAN is usually too narrow, so it needn't be nearer the real one than the gap without.", "r²SCAN can choose the wrong magnetic order, or give one to a crystal that really has none."], "caution": "Some of these results are doubtful; see the notes after them.", "values": {"electron_mass_mₑ": 12, "electron_masses_by_direction_mₑ": {"in the ab plane": 9.2, "along c": 24}, "electron_density_of_states_mass_mₑ": 13, "effective_density_of_conduction_states_at_300_K_per_cm3": 1.2e+21, "conduction_bottom_at": "M", "distance_to_the_next_conduction_band_of_its_spin_eV": 0.0, "distance_to_the_conduction_bottom_of_the_other_spin_eV": 0.62, "hole_mass_mₑ": 3.8, "hole_masses_by_direction_mₑ": {"in the ab plane": 3.3, "along c": 5.2}, "hole_density_of_states_mass_mₑ": 5.4, "effective_density_of_valence_states_at_300_K_per_cm3": 3.2e+20, "valence_top_at": "Γ", "distance_to_the_next_valence_band_of_its_spin_eV": 0.0, "distance_to_the_valence_top_of_the_other_spin_eV": 0.72}, "structure": {"cell": {"a": 5.27, "c": 10.756}, "sites": [["Pb", "2b", 0, 0, 0], ["Cr", "2c", "1/3", "2/3", 0.25], ["Pu", "2d", "2/3", "1/3", 0.25], ["O", "12i", 0.0095, 0.3738, 0.1494]], "relaxed_in": "r²SCAN", "starting_structure": "a calculated one from the Alexandria database"}, "ground_state": {"method": "r²SCAN", "program": "dft", "energy_above_hull_meV_per_atom": 222, "magnetic_order": "ferromagnetic"}, "notes_on_the_results": {"notes": ["Two bands of one spin meet at the valence top, to within 5 meV.", "HSE06 puts the conduction bottom at Γ, so the electrons' masses may differ from these.", "HSE06 puts the valence top at M, so the holes' masses may differ from these.", "The gap of these bands, 0.54 eV, is well under HSE06's, 1.74, so their edges may be other states than the real ones, or have other shapes.", "The real crystal may be a metal, without these band edges.", "The remaining notes are on the crystal's structure and ground state.", "The ground state's moments on plutonium are the spins alone, without the orbital moments that spin–orbit coupling brings. The real moments on plutonium, and their order, may be quite different, or they may vanish."], "on_the_method": {"known_error": "We have no test on magnets or on bands as narrow as its electrons' and holes', whose masses depend strongly on the functional, and whose real carriers often hop as small polarons."}}, "run_times": {"this_property": ["r²SCAN single point with band energies, 5 runs (18 atoms, 192 k-points, spin-polarised): from 40 s (bands at 35 k-points) to 1.9 min (bands at 320 k-points) on 16 vCPUs (Intel Xeon), summing to 6.2 min.", "BoltzTraP2, band interpolation and Boltzmann transport (18 atoms, 12 bands, 344 irreducible k-points): 7 s on 4 vCPUs (Intel Xeon).", "Together these used 1.7 vCPU-hours."]}}